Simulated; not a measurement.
{"formula": "YSc6Mg", "space_group": "P-6m2", "property": "optical response and colour of a metal", "method": {"name": "r²SCAN", "program": "dft", "known_error": "In our tests on 21 metals, its reflectance near 633 nm missed the measured one by 4 percentage points in the median, but by 19 to 28 in copper, TiN and AuAl₂, and in an earlier test by 38 in VN."}, "notes": ["The spectrum is that of independent particles, without local fields or spin–orbit coupling. The free electrons' damping isn't calculated, but taken as 0.1 eV. The transitions between bands are smeared by 0.1 eV, and their lifetimes, which would smooth peaks and dips, are left out.", "A reflectance is a flat surface's at normal incidence, and the colour is that of its mirror reflection in daylight. They and ε are means over polarisations. The film is free-standing and has that mean ε, and the sunlight is AM1.5G. The sphere is far smaller than the wavelength, and a value for a range is a mean over photon energy. The dip is the lowest clear local minimum from 390 to 750 nm, and its place is only rough.", "These are the figures of the magnetic order that is given, and can change much with that order. The plasma energy and colour can be far off if the moments are false.", "The lowest plasmon is taken as the first energy at which ε₁ rises through zero with an ε₂ under 2, or under 5 if that zero is sharp. The strongest peak of energy loss can lie far higher. Over 8 eV ε₁ often grazes zero, so the plasmon can be many eV wide, and another zero could have counted. Its energy hasn't been tested against measurement.", "The remaining notes are on the crystal's structure and ground state.", "r²SCAN can give a metal moments that are too large, or that the real one lacks, and can choose the wrong order."], "structure": {"cell": {"a": 6.66, "c": 5.38}, "sites": [["Y", "1a", 0, 0, 0], ["Sc", "3j", 0.5, 0.5, 0], ["Sc", "3k", 0.8319, 0.1681, 0.5], ["Mg", "1d", "1/3", "2/3", 0.5]], "relaxed_in": "r²SCAN", "starting_structure": "a calculated one from the Alexandria database"}, "values": {"unscreened_plasma_energy_of_free_electrons_eV": 2.08, "least_unscreened_plasma_energy_over_polarisations_eV": 1.65, "polarisation_of_plasmon_and_onset": "along c", "lowest_plasmon_eV": 12.04, "interband_onset_eV": null, "reflectance_percent": {"450 nm": 58, "550 nm": 54, "633 nm": 53, "650 nm": 53}, "permittivity_at_633_nm": {"ε1": -1.6, "ε2": 18}, "dip_in_reflectance": {"wavelength_nm": 630, "reflectance_percent": 53}, "interband_ε2": {"0.5 eV": 47, "0.75 eV": 39, "1 eV": 31, "1.25 eV": 28, "1.5 eV": 23, "2 eV": 17, "3 eV": 8.7, "5 eV": 4.0}, "plasmonic_quality_−ε1/ε2_at_633_nm": 0.09, "colour_CIELAB": {"L*": 79, "a*": 0, "b*": -3, "C*": 3}, "sunlight_absorbed_by_an_opaque_piece_percent": 43, "daylight_through_a_10_nm_film_percent": 26, "width_of_hyperbolic_range_eV": 0.0, "absorption_of_a_small_sphere_in_water_um2_per_um3": {"400 to 700 nm": 20, "700 to 1350 nm": 5.8}, "mean_interband_ε2_from_800_to_2500_nm": 33}, "ground_state": {"method": "r²SCAN", "program": "dft", "energy_above_hull_meV_per_atom": 88, "magnetic_order": "ferromagnetic"}, "notes_on_the_results": {"notes": ["The free electrons' plasma energy is 2.08 eV (1.6 across c and 2.7 along c). The plasmon is given for light polarised along c, where the crystal conducts best. That polarisation's ε₁ first rises through zero at 0.53 eV, but with an ε₂ of 43 that is too damped to count as a plasmon. The lowest zero that is sharp, or has little loss, is the plasmon at 12.04 eV.", "For light polarised along c, the ε₂ of the transitions between bands is already over 1 at 0.3 eV, the lowest energy that is looked at, so no onset is given. A clear window, in which it stays under 1 just above the plasmon, is looked for only where the plasmon lies under 5 eV.", "At 633 nm, by axis, ε is −3.7 + 19i across c and 2.4 + 15i along c. Depending on the polarisation, it reflects 57% across c and 47% along c, a contrast of 10 points.", "The absorption of a small sphere of it in water has no strong, clear peak between 0.5 and 5 eV, but rises to 81 μm² per μm³ by 5 eV. The sphere's plasmon needs ε₁ near −3.5 and a small ε₂.", "From 1.81 eV to 2.24 eV, ε₁ is negative for one polarisation and positive for another, and that is the widest of several such stretches. But to count as hyperbolic it has to be larger in size than ε₂ in both, and no such range is 0.05 eV wide. Within that stretch it comes nearest at 2.00 eV, where ε is −3.9 + 18i across c and 2.8 + 16i along c."]}, "run_times": {"this_property": ["r²SCAN single point with independent-particle optics (8 atoms, 640 k-points, 140 bands, k·p interpolation between the k-points, spin-polarised): 4.0 min on 4 vCPUs (AMD EPYC)."]}}